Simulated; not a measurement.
{"material": "amorphous ZnSnO₃", "defect": "Ge in place of Zn", "method": "These results are calculated by density functional theory, in the hybrid HSE06 unless a key names another functional. The film is modelled by 6 periodic cells, with no surface, which were chosen from 8 for a low energy and a wide gap. First the learned potential PET-MAD-S 1.6 quenched them from the melt at about 60 K/ps, with springs to keep hot anions from pairing. r²SCAN then aged each by keeping whichever of over 100 local disturbances lowered it, and r²SCAN+rVV10 relaxed it to zero stress. Plain r²SCAN then relaxed its atoms once more. Each site is a random Zn atom of a cell. The film only relaxes about the defect, and isn't melted or annealed with it, so an impurity that was there during growth may be bonded otherwise. Our plane-wave PAW DFT code relaxed each charge at fixed volume and spin, first in r²SCAN (500 eV) from distorted starts and from the neighbouring charges' structures, and then in HSE06 (450 eV) from the best of those, at the k-point (¼, ¼, ¼), with Γ too for the band edges. Spin–orbit coupling and zero-point motion are left out. Charged cells have Kumagai and Oba's correction, and vertical levels that of Gake et al., both in our own code, with the film's dielectric constants from perturbation theory in r²SCAN, at Γ in one to three of its cells. A carrier that is trapped away from the defect gets a point charge of its own, even in a neutral cell. Where such a neutral has one pair and no spin, the defect's point charge is shifted by the dipole of the ions' moves. With a distant carrier the correction is rough, and can be off by more than the error stated below.", "known_error": "In our tests, mostly on vacancies, H and main-group guests in oxides and nitrides, a site's thermodynamic level in HSE06 moved by 0.05 eV in VASP at the same structures (root mean square), by 0.2 in a cell four times as large, and by 0.2 with 60% more starts, which moved a mean of six sites by 0.1. Most hardly moved, and a few by 1 eV or more. Those starts moved HSE06's vertical levels by 0.4 eV, and formation energies in both HSE06 and r²SCAN by 0.2, apart from two sites in Si₃N₄. Where we compared them, HSE06's gaps of such cells lay from about 1.5 eV under measured ones (SiO₂ and AlN) to about 1 over (Nb₂O₅), so whether a level near an edge is in a real film's gap isn't settled.", "check_against_measurements": "In HSE06, eleven vertical levels in amorphous oxides were 0.9 eV from measured absorption, photoemission and detrapping energies (root mean square), which misses our bar of 0.6, though an absorption also has the attraction that these leave out. The error in a change was 1.2 eV, against 2.1 for predicting none. HSE06's thermodynamic levels in two silicate glasses failed against redox potentials in melts: under 80% of pairs were in order, and changes were worse than predicting none. A melt compensates each charge and these cells don't, and the errors follow the defect's charge, by about 1 eV for each unit.", "definitions": "A level is the Fermi level at which two relaxed charges are equal in energy, whatever barrier lies between them. A vertical level keeps the atoms of its first charge, and has no attraction between electron and hole. Each method's edges are its own highest filled and lowest empty levels of the same cell with nothing added. They can be tail states, and they and the film's own traps can lie on the miscoordinated atoms that a fast quench leaves. U is the level at which a charge gains an electron less that at which it loses one. It is given only at sites where every carrier is on or beside the defect, and the spin on the Ge changes in both steps with no bond between anions made or broken, so its mean needn't be the difference of the mean levels. A carrier counts as spread if under about half of it lies in a sphere of 15 atoms' volume. So small a cell can't hold a shallow, hydrogen-like state. A state with no unpaired electron is spin-restricted. Each method has its own state of each charge, which is the lowest that it found before any correction, except that one with a spread carrier has to be 0.7 eV lower to count, and one with a carrier trapped elsewhere 0.5 eV. Charges that weren't tried can be lower, as the film itself can trap further carriers. A bond is any contact within 0.45 Å of the covalent radii's sum that no third atom bridges at over 80°. But two cations, or two anions, that have two N or O neighbours in common count as bonded only if they share a filled orbital near the gap. Formation energies have the Fermi level at the method's own valence edge, and exchange atoms with Ge and hcp Zn. They leave out what the glass itself gained, where undoing the defect shows a gain. If the Ge held all the change, its formal valence would be the charge plus 2. An atom's spin or share is that in its Voronoi cell. Where a state lists contacts between the film's cations, two that have an N or O neighbour in common appear only if they share a filled orbital near the gap. A real bond can be missing from that list.", "charges_tried": ["+2", "+1", "0", "−1"], "site": "5 of 6", "place_angstrom": [7.39, 7.23, 10.49], "bonds_of_the_Zn_that_was_there_in_r2scan": "O at 1.92, O at 1.93, O at 1.98, O at 2.04 Å", "the_host_cells_atoms_by_number_of_bonds_in_r2scan": {"O": {"3": 44, "4": 19}, "Sn": {"5": 6, "6": 15}, "Zn": {"3": 1, "4": 15, "5": 5}}, "structure_before_relaxing_made_from_the_r2scan_host": {"lattice_angstrom": [[10.829, -0.054, -0.116], [-0.051, 10.991, 0.168], [-0.115, 0.17, 10.831]], "positions_angstrom": {"O1": [5.59, 1.34, 6.99], "O2": [10.02, 7.13, 3.83], "O3": [5.53, 1.42, 10.45], "O4": [0.97, 8.15, 5.74], "O5": [3.1, 6.61, 8.19], "O6": [7.96, 2.64, 5.92], "O7": [8.58, 5.85, 9.74], "O8": [3.0, 1.12, 8.79], "O9": [9.78, 3.94, 2.46], "O10": [4.75, 8.95, 3.37], "O11": [2.29, 5.01, 5.63], "O12": [2.45, 0.02, 1.31], "O13": [3.14, 5.42, 10.56], "O14": [0.18, 4.65, 10.52], "O15": [4.3, 9.68, 7.27], "O16": [6.32, 9.38, 0.71], "O17": [3.99, 10.98, 5.03], "O18": [1.65, 11.0, 6.86], "O19": [8.86, 8.48, 10.56], "O20": [10.04, 9.82, 4.89], "O21": [0.06, 1.63, 1.02], "O22": [8.53, 11.06, 10.57], "O23": [6.7, 10.26, 5.08], "O24": [7.37, 0.75, 2.51], "O25": [5.36, 3.75, 1.13], "O26": [0.18, 2.15, 6.53], "O27": [10.34, 6.23, 1.42], "O28": [4.1, 4.98, 3.24], "O29": [10.47, 1.85, 9.08], "O30": [9.43, 8.11, 7.89], "O31": [7.02, 9.9, 8.58], "O32": [8.67, 6.55, 5.96], "O33": [-0.08, 9.27, 1.86], "O34": [9.08, 0.14, 7.23], "O35": [9.76, 4.13, 7.56], "O36": [1.73, 3.93, 8.41], "O37": [1.72, 7.09, 3.13], "O38": [7.68, 6.02, 1.39], "O39": [1.74, 1.89, 4.02], "O40": [0.34, 10.25, 9.75], "O41": [8.08, 3.14, 0.38], "O42": [8.03, 9.15, 2.89], "O43": [6.97, 3.7, 3.3], "O44": [9.81, 1.39, 3.95], "O45": [5.64, 7.29, 9.68], "O46": [4.26, 2.4, 3.42], "O47": [1.15, 7.55, 10.08], "O48": [1.65, 4.16, 2.46], "O49": [5.39, 4.43, 5.74], "O50": [2.81, 2.67, 11.07], "O51": [6.69, 6.54, 3.9], "O52": [7.55, 2.42, 8.59], "O53": [7.12, 5.17, 7.52], "O54": [5.1, 3.88, 8.73], "O55": [4.78, 6.73, 1.62], "O56": [3.26, 2.58, 6.41], "O57": [4.83, 0.5, 1.97], "O58": [1.57, 10.34, 3.98], "O59": [0.53, 6.11, 7.54], "O60": [10.59, 4.4, 4.78], "O61": [3.67, 9.74, 10.33], "O62": [3.77, 7.46, 5.21], "O63": [6.07, 7.85, 6.53], "Sn64": [9.12, 9.78, 8.98], "Sn65": [6.37, 3.23, 7.13], "Sn66": [3.69, 0.75, 10.75], "Sn67": [3.3, 4.15, 1.37], "Sn68": [0.3, 5.53, 3.24], "Sn69": [3.69, 3.75, 4.83], "Sn70": [9.11, 6.01, 7.84], "Sn71": [0.68, 4.13, 6.64], "Sn72": [3.1, 0.59, 3.19], "Sn73": [9.31, 4.73, 0.6], "Sn74": [6.05, 5.35, 2.4], "Sn75": [2.3, 6.93, 6.41], "Sn76": [0.51, 0.6, 5.14], "Sn77": [6.04, 2.21, 2.37], "Sn78": [6.69, 6.14, 5.83], "Sn79": [0.55, 8.67, 3.74], "Sn80": [3.68, 0.59, 6.79], "Sn81": [4.95, 9.14, 5.39], "Sn82": [1.51, 5.75, 9.39], "Sn83": [6.21, 10.0, 2.59], "Sn84": [9.23, 2.17, 7.5], "Zn85": [6.58, 10.94, 10.15], "Zn86": [8.8, 9.61, 1.2], "Zn87": [7.02, 11.01, 6.89], "Zn88": [3.4, 3.05, 8.45], "Zn89": [4.63, 5.74, 9.18], "Zn90": [8.48, 10.83, 4.2], "Zn91": [3.67, 7.14, 3.21], "Zn92": [6.38, 3.17, 10.1], "Zn93": [0.3, 2.49, 2.72], "Zn94": [9.81, 8.19, 5.99], "Zn95": [5.59, 8.6, 8.3], "Zn96": [10.76, 7.73, 0.39], "Zn97": [8.34, 7.21, 2.96], "Zn98": [9.13, 1.87, 10.69], "Zn99": [0.98, 0.76, 8.34], "Zn100": [8.88, 3.23, 4.21], "Zn101": [0.57, 10.82, 0.89], "Zn102": [1.99, 9.17, 9.72], "Zn103": [4.83, 8.13, 0.33], "Zn104": [0.9, 2.86, 10.41], "Ge105": [7.39, 7.23, 10.49]}}, "gap_in_hse06_ev": 2.44, "gap_in_r2scan_ev": 1.25, "levels": [{"charges": "+2/+1", "above_valence_edge_in_hse06_ev": null, "below_conduction_edge_in_hse06_ev": null, "notes_on_hse06": ["Here there is no value, as a carrier is spread over the cell at charge +1."]}, {"charges": "+1/0", "above_valence_edge_in_hse06_ev": null, "below_conduction_edge_in_hse06_ev": null, "notes_on_hse06": ["Here there is no value, as a carrier is spread over the cell at charge +1."]}, {"charges": "0/−1", "above_valence_edge_in_hse06_ev": null, "below_conduction_edge_in_hse06_ev": null, "notes_on_hse06": ["Here there is no value, as a carrier is spread over the cell at charge −1."]}, {"charges": "+2/0", "above_valence_edge_in_hse06_ev": 2.62, "below_conduction_edge_in_hse06_ev": -0.18, "above_valence_edge_in_r2scan_ev": 1.75, "notes_on_hse06": ["Here it lies above the conduction edge, so charge 0 is at best metastable.", "Here a carrier lies mainly on the film's atoms beyond the defect's first neighbours at charge 0, in a trap that the film has anyway or that the defect made."]}], "states_in_hse06": [{"charge": "+2", "unpaired_electrons": 0, "lowest_of_the_charges_tried_at_fermi_levels": "throughout the gap", "formation_energy_in_r2scan_ev": -2.42, "correction_included_in_hse06_ev": 0.57, "bonds_of_the_added_Ge": "O at 1.76, O at 1.76, O at 1.77, O at 1.77 Å", "unpaired_electrons_tried_in_either_method": [0], "starts": {"HSE06": 1, "r²SCAN": 7}, "largest_force_ev_per_angstrom": 0.035, "relaxed_positions_of_atoms_that_moved_over_0.15_angstrom": {"O2": [10.21, 7.16, 3.97], "O4": [1.41, 8.3, 5.71], "O16": [6.42, 9.3, 0.95], "O17": [3.85, 10.86, 5.09], "O19": [8.66, 8.34, 10.56], "O20": [10.19, 9.86, 5.02], "O22": [8.59, 10.92, 10.68], "O28": [4.09, 4.83, 3.2], "O32": [8.3, 6.49, 5.77], "O35": [9.7, 4.27, 7.53], "O38": [7.54, 5.87, 1.08], "O39": [1.9, 2.01, 4.03], "O42": [8.09, 9.17, 3.11], "O45": [5.87, 7.25, 9.77], "O46": [4.43, 2.24, 3.59], "O49": [5.26, 4.33, 5.72], "O53": [6.9, 5.24, 7.5], "O58": [1.48, 10.5, 3.85], "O59": [0.67, 6.2, 7.39], "O62": [4.07, 7.14, 5.26], "Sn69": [3.57, 3.58, 4.78], "Sn70": [8.82, 6.05, 7.61], "Sn75": [2.45, 6.8, 6.38], "Sn78": [6.25, 6.14, 5.8], "Sn83": [6.25, 10.01, 2.82], "Zn85": [6.6, 10.83, 10.34], "Zn86": [8.74, 9.4, 1.32], "Zn94": [10.5, 8.52, 6.41], "Zn96": [10.88, 7.68, 0.47], "Zn97": [8.34, 7.46, 4.04], "Zn103": [4.86, 8.18, 0.52], "Ge105": [7.48, 7.04, 10.46]}}, {"charge": "+1", "unpaired_electrons": 1, "carriers": "some spread over the cell", "bonds_of_the_added_Ge": "O at 1.76, O at 1.76, O at 1.77, O at 1.77 Å", "atoms_with_most_spin": [{"atom": "Sn70", "spin": 0.03, "from_the_added_atom_angstrom": 3.3, "bonds": "O at 1.97, O at 1.98, O at 2.05, O at 2.10, O at 2.14 Å"}], "other_minima": [{"uncorrected_energy_over_this_in_hse06_ev": 0.23, "unpaired_electrons": 1}], "unpaired_electrons_tried_in_either_method": [1], "starts": {"HSE06": 3, "r²SCAN": 13}, "largest_force_ev_per_angstrom": 0.013, "relaxed_positions_of_atoms_that_moved_over_0.15_angstrom": {"O2": [10.21, 7.16, 3.97], "O4": [1.41, 8.31, 5.71], "O16": [6.43, 9.3, 0.95], "O17": [3.85, 10.86, 5.1], "O19": [8.67, 8.34, 10.57], "O20": [10.19, 9.87, 5.02], "O22": [8.59, 10.92, 10.68], "O28": [4.1, 4.84, 3.2], "O32": [8.3, 6.49, 5.76], "O38": [7.55, 5.88, 1.1], "O39": [1.92, 2.01, 4.04], "O42": [8.1, 9.16, 3.12], "O45": [5.88, 7.25, 9.77], "O46": [4.45, 2.24, 3.58], "O49": [5.26, 4.33, 5.72], "O53": [6.91, 5.23, 7.5], "O58": [1.49, 10.51, 3.85], "O59": [0.66, 6.2, 7.4], "O62": [4.08, 7.14, 5.26], "Sn69": [3.57, 3.58, 4.78], "Sn70": [8.84, 6.05, 7.6], "Sn75": [2.45, 6.8, 6.39], "Sn78": [6.25, 6.14, 5.8], "Sn83": [6.25, 10.0, 2.83], "Zn85": [6.6, 10.83, 10.34], "Zn86": [8.74, 9.4, 1.33], "Zn94": [10.51, 8.54, 6.41], "Zn96": [10.88, 7.69, 0.47], "Zn97": [8.34, 7.46, 4.04], "Zn103": [4.87, 8.19, 0.52], "Ge105": [7.49, 7.04, 10.47]}}, {"charge": "0", "unpaired_electrons": 0, "carriers": "some trapped elsewhere in the film", "formation_energy_in_r2scan_ev": 1.08, "correction_included_in_hse06_ev": 0.2, "bonds_of_the_added_Ge": "O at 1.74, O at 1.76, O at 1.77, O at 1.77 Å", "shortest_new_or_shortened_unbridged_contacts_between_the_films_cations": ["Sn64–Zn99 at 2.79 Å"], "trapped_pairs": [{"what": "a pair of electrons", "mainly_on": [{"atom": "Sn64", "share": 0.29, "from_the_added_atom_angstrom": 3.7, "bonds": "O at 2.08, O at 2.17, O at 2.24, O at 2.28, O at 2.40, Zn at 2.79 Å"}, {"atom": "O34", "share": 0.12, "from_the_added_atom_angstrom": 5.6, "bonds": "Zn at 1.92, Sn at 2.01, Sn at 2.24 Å"}]}], "unpaired_electrons_tried_in_either_method": [0, 2], "starts": {"HSE06": 1, "r²SCAN": 22}, "largest_force_ev_per_angstrom": 0.042, "relaxed_positions_of_atoms_that_moved_over_0.15_angstrom": {"O1": [5.6, 1.37, 6.8], "O2": [10.26, 7.17, 4.0], "O3": [5.57, 1.37, 10.84], "O4": [1.45, 8.31, 5.78], "O5": [3.23, 6.66, 8.32], "O6": [7.95, 2.9, 5.91], "O7": [8.47, 5.72, 9.62], "O8": [3.5, 1.25, 8.69], "O12": [2.95, -0.12, 1.49], "O16": [6.52, 9.39, 1.04], "O17": [3.85, 10.9, 5.12], "O18": [1.6, 11.1, 6.99], "O19": [8.67, 8.27, 10.6], "O20": [10.26, 9.85, 5.08], "O21": [0.21, 1.59, 1.09], "O22": [8.57, 10.9, 10.65], "O24": [7.77, 0.63, 2.33], "O26": [0.13, 2.31, 6.54], "O30": [9.22, 7.85, 7.72], "O32": [8.22, 6.18, 5.6], "O34": [8.91, 0.34, 7.01], "O35": [9.73, 4.29, 7.57], "O38": [7.59, 5.8, 1.11], "O39": [1.84, 2.0, 4.17], "O40": [1.61, 10.75, 10.22], "O41": [8.06, 2.94, 0.41], "O42": [8.18, 9.1, 3.17], "O43": [6.97, 3.6, 3.13], "O45": [5.95, 7.23, 9.75], "O46": [3.91, 2.61, 2.97], "O49": [5.24, 4.33, 5.59], "O50": [2.74, 2.56, 10.99], "O51": [6.52, 6.55, 3.77], "O52": [7.48, 2.58, 8.5], "O53": [6.75, 5.31, 7.48], "O57": [5.25, 0.64, 2.64], "O58": [1.49, 10.56, 3.83], "O59": [0.75, 6.21, 7.44], "O61": [4.12, 9.67, 10.21], "O62": [4.12, 7.13, 5.35], "O63": [6.2, 7.96, 6.57], "Sn64": [9.09, 9.84, 8.83], "Sn65": [6.26, 3.27, 7.02], "Sn66": [3.56, 0.67, 10.57], "Sn67": [3.32, 3.93, 1.4], "Sn69": [3.49, 3.66, 4.65], "Sn70": [8.67, 5.95, 7.53], "Sn72": [3.26, 0.68, 3.25], "Sn73": [9.34, 4.58, 0.61], "Sn75": [2.5, 6.82, 6.48], "Sn76": [0.59, 0.74, 5.22], "Sn77": [6.47, 2.1, 1.91], "Sn78": [6.15, 6.17, 5.71], "Sn79": [0.69, 8.75, 3.81], "Sn83": [6.37, 10.03, 2.94], "Zn85": [6.61, 10.85, 10.38], "Zn86": [8.75, 9.46, 1.33], "Zn88": [3.34, 3.14, 8.3], "Zn89": [4.62, 5.69, 9.38], "Zn90": [8.75, 10.83, 4.16], "Zn92": [6.31, 3.07, 9.99], "Zn94": [10.51, 8.42, 6.46], "Zn97": [8.35, 7.36, 4.03], "Zn98": [9.23, 1.64, 10.86], "Zn99": [0.68, 0.35, 8.49], "Zn101": [0.93, 10.82, 1.24], "Zn102": [2.37, 8.99, 9.84], "Zn103": [5.07, 8.23, 0.55], "Ge105": [7.54, 6.96, 10.47]}}, {"charge": "−1", "unpaired_electrons": 1, "carriers": "some spread over the cell", "bonds_of_the_added_Ge": "O at 1.74, O at 1.76, O at 1.77, O at 1.78 Å", "shortest_new_or_shortened_unbridged_contacts_between_the_films_cations": ["Sn64–Zn99 at 2.77 Å"], "atoms_with_most_spin": [{"atom": "Sn77", "spin": 0.03, "from_the_added_atom_angstrom": 5.3, "bonds": "O at 2.01, O at 2.02, O at 2.04, O at 2.19, O at 2.27, O at 2.31 Å"}], "unpaired_electrons_tried_in_either_method": [1], "starts": {"HSE06": 1, "r²SCAN": 42}, "largest_force_ev_per_angstrom": 0.051, "relaxed_positions_of_atoms_that_moved_over_0.15_angstrom": {"O1": [5.61, 1.37, 6.8], "O2": [10.26, 7.18, 4.0], "O3": [5.57, 1.36, 10.82], "O4": [1.46, 8.32, 5.77], "O5": [3.23, 6.68, 8.32], "O6": [7.95, 2.9, 5.91], "O7": [8.48, 5.73, 9.62], "O8": [3.49, 1.25, 8.68], "O12": [2.96, -0.13, 1.48], "O16": [6.53, 9.38, 1.03], "O17": [3.86, 10.9, 5.11], "O18": [1.6, 11.1, 6.98], "O19": [8.68, 8.28, 10.6], "O20": [10.26, 9.85, 5.08], "O21": [0.22, 1.59, 1.09], "O22": [8.57, 10.9, 10.65], "O24": [7.78, 0.61, 2.33], "O25": [5.41, 3.77, 0.98], "O26": [0.13, 2.31, 6.54], "O30": [9.21, 7.87, 7.7], "O32": [8.22, 6.18, 5.59], "O34": [8.91, 0.35, 7.0], "O35": [9.73, 4.29, 7.57], "O38": [7.6, 5.81, 1.11], "O39": [1.84, 2.01, 4.17], "O40": [1.61, 10.74, 10.21], "O41": [8.06, 2.93, 0.42], "O42": [8.19, 9.09, 3.16], "O43": [6.98, 3.61, 3.13], "O45": [5.96, 7.23, 9.75], "O46": [3.91, 2.61, 2.96], "O49": [5.24, 4.33, 5.59], "O50": [2.74, 2.55, 10.97], "O51": [6.53, 6.56, 3.76], "O52": [7.48, 2.58, 8.51], "O53": [6.75, 5.31, 7.49], "O57": [5.26, 0.64, 2.64], "O58": [1.5, 10.57, 3.82], "O59": [0.75, 6.22, 7.44], "O61": [4.13, 9.67, 10.19], "O62": [4.13, 7.14, 5.34], "O63": [6.2, 7.97, 6.58], "Sn64": [9.1, 9.84, 8.82], "Sn65": [6.26, 3.27, 7.02], "Sn66": [3.57, 0.66, 10.56], "Sn67": [3.33, 3.94, 1.39], "Sn69": [3.49, 3.67, 4.64], "Sn70": [8.68, 5.96, 7.53], "Sn72": [3.27, 0.69, 3.24], "Sn73": [9.35, 4.58, 0.61], "Sn75": [2.51, 6.83, 6.48], "Sn76": [0.59, 0.74, 5.22], "Sn77": [6.49, 2.1, 1.91], "Sn78": [6.15, 6.17, 5.71], "Sn79": [0.69, 8.75, 3.81], "Sn83": [6.38, 10.02, 2.93], "Zn85": [6.62, 10.85, 10.36], "Zn86": [8.75, 9.48, 1.32], "Zn88": [3.34, 3.14, 8.3], "Zn89": [4.63, 5.7, 9.38], "Zn90": [8.74, 10.84, 4.17], "Zn92": [6.31, 3.08, 10.0], "Zn94": [10.51, 8.41, 6.44], "Zn97": [8.36, 7.35, 4.02], "Zn98": [9.24, 1.65, 10.85], "Zn99": [0.68, 0.34, 8.49], "Zn101": [0.94, 10.82, 1.23], "Zn102": [2.39, 8.98, 9.82], "Zn103": [5.08, 8.23, 0.54], "Ge105": [7.55, 6.97, 10.47]}}]}